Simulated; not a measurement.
{"formula": "Mn2SnS6", "space_group": "C2/m", "property": "lattice thermal conductivity", "of": {"temperature_K": 300}, "method": {"name": "the phonons' Boltzmann equation with three-phonon, four-phonon and isotope scattering but none by spins, and wave-like tunnelling between branches, on forces from r²SCAN+rVV10", "program": "The DFT code, phono3py 4.13 and FourPhonon 1.3, with our own scripts for the force constants", "known_error": "In our test of r²SCAN+rVV10 near 300 K on 14 crystals of layers or chains, and none of molecules, it was typically a factor of 1.4 from the measured value, and mostly too high. None of those was a metal or a magnet, or held hydrogen."}, "notes": ["The conductivity is a mean over directions, for the perfect lattice as it is at 0 K, whether or not that survives to this temperature.", "The force constants were fitted to the forces in 78 randomly displaced supercells, with Born charges found by perturbation theory with PBEsol+U, on the crystal as relaxed in that, with a U of 3.9 eV on Mn.", "Across weak bonds the value is the least sure: in three layered crystals, other random supercells moved it by 11 to 24%, and the ratio of the best direction to the worst by up to 37%.", "The forces are those of the antiferromagnetic state that was calculated, at 0 K. Heat that the spins carry is left out, and so is their scattering of phonons. That scattering would lower the lattice's part, above all where the spins are disordered. In our test at 300 K, MnF₂, MnO and MnTe, and NiO and Fe₂O₃ with a U, came out at 0.7 to 1.4 times their measured conductivities, but Cr₂O₃ at 3.4 times.", "The strongest bonds set the cubic forces' share, which says little of a loosely held atom.", "The carriers' medians are weighted by the heat that each mode carries, and that of the free path needn't be the product of the other two. These medians follow whichever modes still carry the heat, so more scattering can raise them.", "The carriers' speed along a direction is only its part that way, and the figures that name no direction are of the mean.", "Branches are counted from the lowest at each wavevector.", "The phonons' mesh has 1,050 wavevectors, and a listed mode's share of the heat is that of all its equivalent wavevectors together. The modes nearest Γ also stand for the longer waves that the mesh misses, so their shares, and those of the lowest frequencies, depend on the mesh.", "Tunnelling between branches is in the conductivity, and is left out of the shares of the heat and of the medians.", "The grains' walls are taken to scatter every phonon. The values by axis within one grain include tunnelling.", "The crystal is taken as perfectly ordered, and any mixing of its elements on one kind of site, as in a solid solution, would usually lower the conductivity, and greatly if their masses differ widely.", "An element's sites are numbered in the order in which the structure lists them.", "The heat capacity and the diffusivity too are the vibrations' alone.", "Wavevectors q are in the reciprocal axes of the conventional cell.", "The values leave out spin–orbit coupling.", "The remaining notes are on the crystal's structure and ground state.", "Without a U, the gap in r²SCAN+rVV10 of a compound with moments on an open d shell can be several times too narrow.", "r²SCAN+rVV10 can choose the wrong magnetic order, or give one to a crystal that really has none."], "caution": "The crystal's structure or ground state is in some doubt; see the notes after the results.", "values": {"conductivity_W_per_m_K": 14, "conductivity_by_axis_W_per_m_K": {"a": 5.2, "b": 24, "c": 9.6}, "principal_conductivities_W_per_m_K": [1.8, 17, 24], "isotopically_pure_conductivity_W_per_m_K": 14, "conductivity_in_100_nm_grains_W_per_m_K": 7.8, "conductivity_by_axis_within_one_100_nm_grain_W_per_m_K": {"a": 2.4, "b": 15, "c": 4.3}, "frequency_below_which_heat_is_carried_in_100_nm_grains_cm-1": {"50%": 88, "90%": 160}, "percent_of_heat_by_the_lowest_three_branches_in_100_nm_grains": 50, "lattice_thermal_diffusivity_mm2_per_s": 7.6, "isochoric_heat_capacity_MJ_per_m3_K": 1.85, "heat_carriers": {"median_free_path_nm": 67, "median_speed_km_per_s": 3.1, "median_lifetime_ps": 18, "percent_of_heat_capacity_that_carries_half_the_heat": 1.9}, "heat_carriers_along_the_best_direction": {"median_speed_km_per_s": 2.5, "median_lifetime_ps": 14, "percent_of_heat_capacity_that_carries_half_the_heat": 2.4}, "heat_carriers_along_the_worst_direction": {"median_speed_km_per_s": 1.5, "median_lifetime_ps": 63, "percent_of_heat_capacity_that_carries_half_the_heat": 0.13}, "frequency_below_which_heat_is_carried_cm-1": {"50%": 64, "90%": 143}, "percent_of_heat_by_frequency_cm-1": {"0 to 20": 7, "20 to 40": 20, "40 to 60": 20, "60 to 80": 13, "80 to 100": 10, "100 to 120": 11, "120 to 140": 8, "140 to 160": 5, "160 to 180": 2, "over 180": 4}, "percent_of_heat_by_branch": {"1": 13, "2": 21, "3": 29, "4": 14, "5": 8, "6": 6, "7 to 27": 10}, "modes_that_carry_the_most_heat": [{"branch": 3, "at": "q = (0, 0, 1/7)", "equivalent_wavevectors": 2, "frequency_cm-1": 32, "speed_km_per_s": 5.9, "lifetime_ps": 130, "percent_of_heat": 2.8}, {"branch": 3, "at": "q = (1/5, 1/15, 0)", "equivalent_wavevectors": 4, "frequency_cm-1": 44, "speed_km_per_s": 5.8, "lifetime_ps": 61, "percent_of_heat": 2.1}, {"branch": 3, "at": "q = (1/5, 0, 0)", "equivalent_wavevectors": 2, "frequency_cm-1": 24, "speed_km_per_s": 5.8, "lifetime_ps": 110, "percent_of_heat": 2.0}, {"branch": 1, "at": "q = (1/5, 0, −1/7)", "equivalent_wavevectors": 2, "frequency_cm-1": 12, "speed_km_per_s": 3.6, "lifetime_ps": 240, "percent_of_heat": 1.8}, {"branch": 2, "at": "q = (1/5, 0, 0)", "equivalent_wavevectors": 2, "frequency_cm-1": 14, "speed_km_per_s": 3.3, "lifetime_ps": 300, "percent_of_heat": 1.7}, {"branch": 3, "at": "q = (0, 1/15, 0)", "equivalent_wavevectors": 2, "frequency_cm-1": 38, "speed_km_per_s": 5.9, "lifetime_ps": 49, "percent_of_heat": 1.2}, {"branch": 3, "at": "q = (1/5, 1/15, −1/7)", "equivalent_wavevectors": 4, "frequency_cm-1": 42, "speed_km_per_s": 5.6, "lifetime_ps": 36, "percent_of_heat": 1.1}, {"branch": 3, "at": "q = (0, 1/15, 1/7)", "equivalent_wavevectors": 4, "frequency_cm-1": 50, "speed_km_per_s": 5.7, "lifetime_ps": 32, "percent_of_heat": 1.1}], "heat_capacity_weighted_anharmonic_linewidth_percent_of_frequency": 0.83, "cubic_forces_at_classical_thermal_displacements_percent_of_harmonic": 17, "four_phonon_percent_of_heat_carrying_phonons_scattering": 4, "tunnelling_percent_of_conductivity": 1}, "structure": {"cell": {"a": 13.09, "b": 3.481, "c": 8.176, "beta": 105.53}, "sites": [["Mn", "4i", 0.3286, 0, 0.6633], ["Sn", "2a", 0, 0, 0], ["S", "4i", 0.1499, 0, 0.5193], ["S", "4i", 0.1981, 0, 0.1547], ["S", "4i", 0.5156, 0, 0.784]], "relaxed_in": "r²SCAN+rVV10", "starting_structure": "a calculated one from the Alexandria database"}, "ground_state": {"method": "r²SCAN+rVV10", "program": "dft", "energy_above_hull_meV_per_atom": 28, "magnetic_order": "antiferromagnetic"}, "notes_on_the_results": {"notes": ["The direction of the lowest principal value lies 28° from a.", "The conductivity would be 5% higher without four-phonon scattering, and 5% lower in the relaxation-time approximation.", "Our own correction for the longest sound waves, which phono3py's mesh samples poorly, gives 9% of the conductivity.", "By the fitted force constants, the lowest optical mode at Γ is 80 cm⁻¹, with 46% of its kinetic energy on Sn, 32% on S (15% on S1) and 21% on Mn; and the lowest mode of the waves that double the cell, at q = (1, 0, 1/2), is 25 cm⁻¹, with 44% of its kinetic energy on S (16% on S3 and 15% on S1), 30% on Sn and 27% on Mn. Under 40 cm⁻¹ the fit can be off by tens of cm⁻¹, and can hide a weak instability. A mode can be low because its atoms are heavy, so these shares needn't show which atom is held most loosely.", "A separate calculation of its harmonic spectrum, by frozen waves, found no imaginary mode at its own wavevectors.", "The remaining notes are on the crystal's structure and ground state.", "The crystal's relaxation moved far from the starting structure."]}, "run_times": {"this_property": ["Drawing of randomly displaced supercells: 2 s on 4 vCPUs (Intel Xeon).", "r²SCAN+rVV10 single point, 82 runs (spin-polarised): from 12 s (54 atoms, 4 k-points) to 2.1 min (90 atoms, 18 k-points) on 16 vCPUs, summing to 42 min.", "PBEsol+U single point, 12 runs (18 atoms, spin-polarised): from 9 s (24 k-points, light settings) to 25 s (40 k-points) on 4 vCPUs, summing to 3.3 min.", "PBEsol+U single point (18 atoms, 160 k-points, spin-polarised): 18 s on 16 vCPUs (AMD EPYC).", "PBEsol+U search for the lowest filling of the orbitals, 2 runs (18 atoms, 12 k-points, spin-polarised, light settings): 8 to 11 s each on 4 vCPUs.", "PBEsol+U relaxation, 2 runs (18 atoms, spin-polarised): 15 s (108 k-points, 2 steps) and 17 s (60 k-points, 8 steps) on 16 vCPUs (AMD EPYC).", "PBEsol+U single point with band energies, 3 runs (18 atoms, 108 k-points, spin-polarised): from 15 s (bands at 47 k-points) to 30 s (bands at 147 k-points) on 16 vCPUs (AMD EPYC), summing to 60 s.", "PBEsol+U DFPT permittivity and Born charges with their ground state (18 atoms, 108 k-points, further k-points of its own for the field's response, spin-polarised): 2.5 min on 16 vCPUs (AMD EPYC).", "phono3py and FourPhonon, phonon Boltzmann transport with three-phonon scattering and randomly sampled four-phonon processes, after a fit of force constants to given forces (9 atoms, 1,050 three-phonon q-points): 8.1 min on 16 vCPUs (AMD EPYC).", "Together these used 15 vCPU-hours."]}}